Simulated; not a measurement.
{"formula": "Sc5Ir3", "space_group": "C2/m", "property": "plasma frequency and Fermi velocity", "method": {"name": "r²SCAN", "program": "The DFT code and BoltzTraP2 26.3.1", "known_error": "In our tests on 28 metals, its plasma frequencies missed the measured ones by 13% in the median and were mostly too high, most of all in the magnets Fe and FeSn, at 1.7 and 2.6 times the measured."}, "notes": ["BoltzTraP2 interpolated the bands from 1525 irreducible k-points. The sums over the Fermi surface are at 300 K, without spin–orbit coupling. The plasma frequency is Drude's, unscreened. All electrons are taken to have one mean free path λ, which isn't calculated. Correlations that make electrons heavier are left out."], "structure": {"cell": {"a": 5.859, "b": 14.576, "c": 7.437, "beta": 103.71}, "sites": [["Sc", "4i", 0.2478, 0, 0.4914], ["Sc", "8j", 0.1592, 0.3168, 0.707], ["Sc", "8j", 0.2033, 0.1067, 0.865], ["Ir", "4g", 0, 0.2504, 0], ["Ir", "4h", 0, 0.1573, 0.5], ["Ir", "4i", 0.4256, 0, 0.1853]], "relaxed_in": "r²SCAN", "starting_structure": "a calculated one from the Alexandria database"}, "values": {"plasma_frequency_eV": 1.82, "rms_fermi_velocity_1e5_m_per_s": 1.93, "resistivity_times_mean_free_path_1e-16_ohm_m2": 31.8, "lowest_plasma_frequency_eV": 1.52, "highest_plasma_frequency_eV": 2.25, "resistivity_times_mean_free_path_along_best_axis_1e-16_ohm_m2": 23.1, "resistivity_times_mean_free_path_along_worst_axis_1e-16_ohm_m2": 42.0}, "ground_state": {"method": "r²SCAN", "program": "dft", "energy_above_hull_meV_per_atom": 29, "magnetic_order": "none"}, "notes_on_the_results": {"notes": ["The plasma frequency is 2.25 eV at 4° from c, 1.61 along b and 1.52 at 4° from the normal to the bc plane, with a root mean square of 1.82. On their own k-mesh, these sums have 0.65 states per eV and atom at the Fermi level.", "The resistivity times λ is 23.1 × 10⁻¹⁶ Ω m² at 5° from c, 36.8 along b and 42.0 at 5° from the normal to the bc plane, with a harmonic mean of 31.8.", "The remaining notes are on the crystal's structure and ground state.", "Another structure of this formula, one built by analogy with a form of Y₅Ir₃, in space group P4/ncc, lies 14 meV per atom below the crystal."]}, "run_times": {"this_property": ["r²SCAN single point with band energies, 8 runs (16 atoms, 160 k-points): from 23 s (bands at 77 k-points) to 80 s (bands at 763 k-points) on 16 vCPUs, summing to 7.8 min.", "BoltzTraP2, band interpolation and Boltzmann transport, 4 runs (16 atoms, 8 bands): from 2 s (77 irreducible k-points) to 10 s (1,525 irreducible k-points) on 4 vCPUs (AMD EPYC), summing to 19 s.", "Together these used 2.1 vCPU-hours."]}}